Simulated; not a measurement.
{"formula": "TlZnPO4", "space_group": "P2_1", "property": "piezoelectric response", "method": {"name": "r²SCAN, from the Berry phases and stresses of strained cells, the Born charges and the vibrations at Γ, at 0 K", "program": "dft", "known_error": "In our tests of r²SCAN on three crystals like wurtzite, d₃₃ was 2 to 20% from the measured one, and a soft crystal's coefficients, or those whose electrons' and atoms' parts largely cancel, can be much further off."}, "notes": ["The coefficients are the independent ones of one domain, in Voigt's notation, with x along a and y in the plane of a and b. e is for a held strain, and d for a free crystal. Both change sign in the inverted crystal.", "The values leave out spin–orbit coupling.", "The remaining notes are on the crystal's structure and ground state.", "The gap in r²SCAN is typically 20 to 30% too narrow, by our tests.", "With spin–orbit coupling a gap in r²SCAN is usually too narrow, so it needn't be nearer the real one than the gap without."], "structure": {"cell": {"a": 8.756, "b": 5.48, "c": 8.774, "beta": 90.91}, "sites": [["Tl", "2a", 0.0022, 0, 0.1888], ["Tl", "2a", 0.4953, 0.5201, 0.6809], ["Zn", "2a", 0.1731, 0.0118, 0.5975], ["Zn", "2a", 0.3286, 0.4863, 0.0742], ["P", "2a", 0.1912, 0.5118, 0.4005], ["P", "2a", 0.3072, 0.9891, 0.9316], ["O", "2a", 0.0321, 0.492, 0.3234], ["O", "2a", 0.2012, 0.3554, 0.5464], ["O", "2a", 0.2191, 0.7803, 0.0105], ["O", "2a", 0.2199, 0.23, 0.9583], ["O", "2a", 0.2264, 0.7809, 0.44], ["O", "2a", 0.3128, 0.4193, 0.2887], ["O", "2a", 0.3206, 0.9357, 0.7601], ["O", "2a", 0.467, 0.0111, 0.0063]], "relaxed_in": "r²SCAN", "starting_structure": "a calculated one from the Materials Project"}, "values": {"largest_longitudinal_e_C_per_m2": 0.5, "largest_longitudinal_d_pC_per_N": 7.1, "largest_shear_d_pC_per_N": 16.9, "size_of_hydrostatic_d_pC_per_N": 2.3, "largest_longitudinal_g_mV_m_per_N": 51.7, "largest_thickness_coupling_k2_percent": 2.0, "largest_shear_thickness_coupling_k2_percent": 1.7, "largest_clamped_film_e31f_C_per_m2": 0.32, "largest_harvesting_figure_GPa": 0.86, "e_C_per_m2": {"e14": 0.03, "e16": -0.16, "e21": 0.23, "e22": 0.5, "e23": -0.07, "e25": 0.05, "e34": -0.06, "e36": -0.01}, "d_pC_per_N": {"d14": 2.2, "d16": -9.9, "d21": 5.9, "d22": 7.1, "d23": -10.7, "d25": -0.4, "d34": -2.4, "d36": -0.4}, "elastic_constants_GPa": {"C11": 67.9, "C12": 35.6, "C13": 39.4, "C22": 93.9, "C23": 35.3, "C33": 51.9, "C44": 23.9, "C55": 20.1, "C66": 16.3, "C15": -3.1, "C25": 4.9, "C35": -4.0, "C46": 2.5}}, "ground_state": {"method": "r²SCAN", "program": "dft", "energy_above_hull_meV_per_atom": 0, "magnetic_order": "none"}, "notes_on_the_results": {"notes": ["The longitudinal e is largest in size along b, at +0.50 C/m². Of that, −0.29 comes from the electrons with the atoms held, and +0.79 from the atoms' shifts.", "A plate's most nearly longitudinal thickness vibration has a coupling k² of up to 2.0%, with the plate's normal along b. Along it, the static permittivity with the cell held is 14.9, and the stiffness against stretching is 94 GPa. A shear thickness vibration's k² is up to 1.7%, with the normal along (x, y, z) = (0.14, 0.80, 0.58). Its motion is along (x, y, z) = (0.01, −0.48, 0.88), with an e of 0.19 C/m² in size and a stiffness at zero field of 17.1 GPa. The static permittivity along that normal is 13.3.", "In a film that its substrate holds in the plane, the transverse coefficient e₃₁,f, which is the charge on its faces for a stretch in the plane, is up to 0.32 C/m² in size, with the film's normal along (x, y, z) = (0.86, 0.52, 0.00). With that normal, e₃₁,f is +0.32 C/m² for a stretch along (x, y, z) = (−0.52, 0.86, 0.01), against −0.05 for one across that. Of the +0.32, −0.14 comes from the electrons with the atoms held, and +0.46 from the atoms' shifts, to which the vibration at 60 cm⁻¹ (40% Tl, 27% O, 23% Zn and 10% P, by kinetic energy) gives +0.25. The harvesting figure e₃₁,f²/ε is up to 0.86 GPa, with the normal along (x, y, z) = (−0.86, 0.50, 0.15), where the film's relative permittivity is 13.3.", "In size, the largest longitudinal d is 7.1 pC/N, along b. The largest voltage coefficient g of a plate with electrodes on its faces, which is d over the free crystal's permittivity, both along its normal, is 51.7 mV m/N, along b. The largest shear coefficient of any cut is 16.9 pC/N in size, with the field along (x, y, z) = (0.41, 0.91, 0.00), and the shear in the plane normal to the field. The hydrostatic coefficient, which is the polarisation that an equal pressure on all sides gives, is 2.3 pC/N in size. For a field along the polar axis, in whichever sense gives the larger result, the least of the three principal strain coefficients is −7.1 pC/N."]}, "run_times": {"this_property": ["r²SCAN DFPT Γ-point phonons, permittivity and Born charges with their ground state (28 atoms, 24 k-points, further k-points of its own for the field's response): 2.2 min on 16 vCPUs (Intel Xeon).", "r²SCAN single point with Berry-phase polarisation, 7 runs (28 atoms, 45 k-points): 14 to 29 s each on 16 vCPUs (Intel Xeon), summing to 2.6 min.", "r²SCAN single point with Berry-phase polarisation, 2 runs (28 atoms, 45 k-points): 46 s each on 4 vCPUs (Intel Xeon).", "Together these used 84 vCPU-minutes."]}}